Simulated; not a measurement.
{"formula": "BaCoTe2O8", "space_group": "C2/m", "property": "band gap and magnetic moments under pressure", "method": {"name": "r²SCAN+U (U = 2.3 eV on Co), from cells of slightly less and more volume with the shape and atoms relaxed, at 0 K", "program": "dft", "known_error": "In our tests of r²SCAN on nine mostly stiff crystals without moments, the gap's dE/d ln V was on average 1.0 eV from the measured one and its dE/dP 7 meV per GPa, though a soft crystal's error per GPa can be many times that, and those tests say nothing of a magnet's slopes."}, "notes": ["The slopes leave out spin–orbit coupling, which can change them.", "The remaining notes are on the crystal's structure and ground state.", "In our tests on oxides, the gap in r²SCAN with a U missed measured ones by 0.5 eV on average, and was about as often too wide as too narrow.", "r²SCAN+U can choose the wrong magnetic order, or give one to a crystal that really has none."], "structure": {"cell": {"a": 8.49, "b": 5.839, "c": 7.936, "beta": 95.4}, "sites": [["Ba", "2a", 0, 0, 0], ["Co", "2c", 0, 0, 0.5], ["Te", "4i", 0.3774, 0, 0.7032], ["O", "4i", 0.236, 0, 0.5169], ["O", "4i", 0.3061, 0, 0.9127], ["O", "8j", -0.0013, 0.2431, 0.2989]], "relaxed_in": "r²SCAN+U (U = 2.3 eV on Co)", "starting_structure": "a calculated one from the Alexandria database"}, "values": {"gap_slope_with_pressure_meV_per_GPa": -56.9, "gap_slope_with_log_volume_eV": 1.8, "least_direct_gap_slope_with_log_volume_eV": 1.71, "log_moment_slope_with_log_volume": 0.02, "hydrostatic_bulk_modulus_GPa": 31.6}, "ground_state": {"method": "r²SCAN+U", "program": "dft", "energy_above_hull_meV_per_atom": 159, "band_gap_eV": 1.75, "band_gap_with_spin_orbit_eV": 1.75, "magnetic_order": "antiferromagnetic"}, "notes_on_the_results": {"notes": ["With 2% less and more volume (steps of 0.02 in ln V), and the shape and atoms relaxed, in the same magnetic order, the pressure changes by +0.65 and −0.61 GPa, which is a bulk modulus of 31.6 GPa. Each 1% of volume changes a by 0.70%, b by 0.05% and c by 0.20%, and the angles too.", "The r²SCAN+U gap changes by −37 meV when squeezed and by +35 meV when stretched, so dE/d ln V is 1.80 eV and dE/dP is −56.9 meV per GPa.", "The least direct gap changes by −34 meV when squeezed and by +35 meV when stretched, so its dE/d ln V is 1.71 eV and its dE/dP is −54.2 meV per GPa.", "The integral of the spin density's size, which is 0.25 μB per atom, changes by −0.06% when squeezed and by +0.02% when stretched, so d ln m/d ln V is 0.02."]}, "run_times": {"this_property": ["r²SCAN+U relaxation in a fixed cell, 11 runs (24 atoms, 112 k-points, spin-polarised): from 73 s (3 steps) to 5.5 min (5 steps) on 16 vCPUs, summing to 29 min.", "r²SCAN+U single point with band energies, 3 runs (24 atoms, 112 k-points, spin-polarised): from 61 s to 1.7 min (both of those: bands at 76 k-points) on 16 vCPUs (AMD EPYC), summing to 4.1 min.", "Together these used 8.8 vCPU-hours."]}}